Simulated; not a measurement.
{"reaction": "Mg(OiPr)2 + NH3 → Mg(NH2)(OiPr) + iPrOH", "what": "Exchange of OiPr in diisopropoxomagnesium with NH3, in the gas", "ligands": {"OiPr": "isopropoxo", "NH2": "amido"}, "about": "Each species is calculated as one uncharged molecule in vacuum, in its lowest form found, whatever its form in a real solid, liquid or vapour. Molecules are chosen to fill series, and some have never been made.", "series": ["Exchange of OiPr in M(OiPr)2 with NH3, in the gas", "Exchange of X in MgX2 with NH3, in the gas"], "method": {"program": "The DFT code, in Gaussian basis sets, with all electrons and scalar relativity (X2C).", "structures": "Shapes, conformers and spins were searched with the learned potential OrbMol-v2. The lowest few of each spin were then relaxed in PBE0-D3(BJ), which also gave the harmonic vibrations. That used x2c-TZVPPall on C and H, and the energies' basis on other atoms.", "energies": "Single points on those structures, each with a search for lower electronic states, in x2c-TZVPPall (quadruple zeta from K on) with added diffuse functions, and with no counterpoise correction. Open shells are unrestricted, and so is a singlet where that lowers it. Each species has the spin that is lowest in ωB97M-V, which is the main method. ωB97M(2) is a double hybrid.", "CCSD(T)": "On restricted Hartree–Fock orbitals, in x2c-TZVPPall, plus MP2's change on going to x2c-QZVPPall with added diffuse functions. Hf to Hg instead have cc-pwCVTZ-PP and cc-pwCVQZ-PP, with core potentials. The valence is correlated, with any shells just under it, and the rest is frozen. It isn't extrapolated to a complete basis.", "thermal_terms": "An ideal gas at 1 bar, of rigid rotors with PBE0-D3(BJ)'s unscaled harmonic vibrations. The entropy of modes under about 100 cm⁻¹ is damped by Grimme's formula. Only one conformer counts, so entropies and free energies of floppy molecules are rough. All the methods share these terms, and the spin–orbit shift.", "charges_and_bond_orders": "Intrinsic charges and spin populations come from the DFT code's own form of intrinsic atomic orbitals, and bond orders are Wiberg–Mayer indices in similar orbitals.", "spin_orbit_coupling": "Only degenerate radicals' first-order lowering is counted, from their PBE0 orbitals, or for a free atom from the DFT code's built-in PBE atom."}, "check_against_measurements": "This reaction counts as unchecked, as the check had too few cases like it. On 30 measured exchange enthalpies (nearly all the mean, per ligand, of replacing all of a centre's halides, methyls or hydrides with HF or water), ωB97M-V is off by a mean of 5 kJ/mol (11%), and passes the marks that were set beforehand.", "check_of_the_search": "Of 139 random reactions that were searched again, with 2.5 times the effort and other random starts, 0 of 263 species and 2 of 32 saddles came out over 4 kJ/mol lower. The largest fall in a barrier was 41 kJ/mol (13%). The reaction enthalpies moved by a mean of 0.1 kJ/mol (0.04%). That leaves out 1 whose repeat hadn't ended.", "products_less_reactants": {"enthalpy_at_298_K_kJ_per_mol": {"ωB97M-V": 57.3, "PBE0-D3(BJ)": 58.2, "r²SCAN-D4": 61.8, "ωB97M(2)": 58.2, "CCSD(T)": 62.6}, "agreement": "The 5 values agree on its sign. They span 5 kJ/mol, or 9% of ωB97M-V's.", "its_parts_kJ_per_mol": {"ωB97M-V electronic energy": 59.7, "spin–orbit shift": 0.0, "PBE0-D3(BJ) zero-point energy": -0.6, "heating to 298 K": -1.9}, "PBE0-D3(BJ)_entropy_at_298_K_J_per_mol_K": 37, "ωB97M-V_Gibbs_energy_at_1_bar_kJ_per_mol": {"298 K": 46, "500 K": 37, "700 K": 26}, "D3(BJ)_dispersion's_part_of_PBE0's_value_kJ_per_mol": 2.0}, "barrier": {"path": "One step, in the reactant's spin, in which one molecule of the co-reactant binds to the centre, and passes a hydrogen to the leaving ligand's donor atom. No other mechanism was searched, and one may be faster. Any complex of the two reactants isn't calculated here. Where a Lewis acid meets a base such as NH3 or H2O, the barrier from their complex can be higher by 100 kJ/mol or more.", "search": "It's the lowest found in 40 tries with the learned potential OrbMol-v2, refined in PBE0-D3(BJ). Only the potential's own saddle, which lies close by, was followed downhill to both sides.", "check_against_measurements": "This kind of step is unchecked, as the check had no such case. A check on 9 measured activation energies (of β-hydride elimination from alkyls of B, Al and Ga, and of the decay of SiH4, Si2H6 and GeH4) missed its marks, as only 5 gave a saddle in PBE0. With ωB97M-V added for such saddles, 9 of the same cases give one, and ωB97M-V is off by a mean of 10 kJ/mol (6.3%), and most on Si2H6, whose saddle lies under its products. Its changes between like molecules are 83% off, and too few are clear for a verdict.", "notes": ["The saddle lies below the separate reactants, which first bind to each other.", "In enthalpy the saddle lies below the separate products, so parting those takes more than this barrier."], "from_the_separate_reactants_to_the_saddle_without_tunnelling": {"enthalpy_at_298_K_kJ_per_mol": {"ωB97M-V": -36.4, "PBE0-D3(BJ)": -46.1, "r²SCAN-D4": -45.9, "ωB97M(2)": -35.7, "CCSD(T)": -35.0}, "agreement": "The 5 values agree on its sign. They span 11 kJ/mol, or 31% of ωB97M-V's.", "its_parts_kJ_per_mol": {"ωB97M-V electronic energy": -30.6, "spin–orbit shift": 0.0, "PBE0-D3(BJ) zero-point energy": -0.9, "heating to 298 K": -5.0}, "PBE0-D3(BJ)_entropy_at_298_K_J_per_mol_K": -155, "ωB97M-V_Gibbs_energy_at_1_bar_kJ_per_mol": {"298 K": 10, "500 K": 42, "700 K": 73}, "D3(BJ)_dispersion's_part_of_PBE0's_value_kJ_per_mol": -10.4}, "saddle_in_PBE0-D3(BJ)": {"imaginary_wavenumber_cm⁻¹": 378, "breaking": [{"bond": "N–H", "length_Å": 1.498, "order": 0.34}, {"bond": "Mg–O", "length_Å": 1.975, "order": 0.15}], "forming": [{"bond": "O–H", "length_Å": 1.09, "order": 0.53}, {"bond": "Mg–N", "length_Å": 2.012, "order": 0.27}], "moving_hydrogen's_intrinsic_charge_e": 0.34, "centre's_intrinsic_charge_e": 1.67, "atoms_Å": "Mg 0.000 0.000 0.000; C -4.006 0.265 -0.629; C -2.888 0.074 -1.635; C -2.841 -1.335 -2.183; O -1.637 0.362 -1.043; H -4.001 1.281 -0.230; H -4.977 0.088 -1.094; H -3.891 -0.434 0.203; H -3.036 0.774 -2.467; H -3.776 -1.584 -2.688; H -2.023 -1.444 -2.897; H -2.687 -2.052 -1.373; C 2.594 -2.744 -0.964; C 1.503 -2.711 0.097; C 0.371 -3.666 -0.260; O 1.035 -1.428 0.276; H 3.397 -2.055 -0.698; H 2.183 -2.434 -1.930; H 3.019 -3.745 -1.076; H 1.950 -3.067 1.041; H 0.724 -4.696 -0.358; H -0.402 -3.639 0.510; H -0.081 -3.367 -1.211; N -0.442 1.925 0.384; H -1.456 1.307 -0.529; H -0.760 2.225 1.297; H 0.100 2.696 0.017"}}, "rates": {"method": "Transition-state theory for this one path, with no tunnelling or recrossing, for a free precursor molecule in 100 Pa of the co-reactant. It's capped where the step or its reverse would outrun the collisions of hard spheres 5 Å across. Where the two bind by over about 90 kJ/mol, most of the precursor can be held as their complex, and reacts more slowly than this. It's the forward rate alone, in the high-pressure limit, so a small molecule at a reactor's pressure can be far slower, and a surface far faster. The rates aren't checked against measurements, and an error of 10 kJ/mol changes one 8-fold at 300 °C. The methods share their entropies, whose error can be tenfold too, and isn't in the spread.", "200 °C": {"log10_of_the_rate_per_s": {"ωB97M-V": 2.6, "PBE0-D3(BJ)": 2.5, "r²SCAN-D4": 2.1, "ωB97M(2)": 2.5, "CCSD(T)": 2.0}, "spread_across_methods_in_powers_of_ten": 0.6, "in_ωB97M-V": {"set_by": "the products' parting", "ΔH_kJ_per_mol": 58, "log10_of_the_prefactor_of_exp(−ΔH/RT)_per_s": 9.0}}, "300 °C": {"log10_of_the_rate_per_s": {"ωB97M-V": 3.7, "PBE0-D3(BJ)": 3.7, "r²SCAN-D4": 3.3, "ωB97M(2)": 3.7, "CCSD(T)": 3.3}, "spread_across_methods_in_powers_of_ten": 0.5, "in_ωB97M-V": {"set_by": "the products' parting", "ΔH_kJ_per_mol": 58, "log10_of_the_prefactor_of_exp(−ΔH/RT)_per_s": 9.0}}, "400 °C": {"log10_of_the_rate_per_s": {"ωB97M-V": 4.6, "PBE0-D3(BJ)": 4.5, "r²SCAN-D4": 4.2, "ωB97M(2)": 4.5, "CCSD(T)": 4.1}, "spread_across_methods_in_powers_of_ten": 0.4, "in_ωB97M-V": {"set_by": "the products' parting", "ΔH_kJ_per_mol": 59, "log10_of_the_prefactor_of_exp(−ΔH/RT)_per_s": 9.1}}}, "species": [{"species": "Mg(OiPr)2", "name": "diisopropoxomagnesium", "formula": "C6H14MgO2", "spin": "singlet", "starts_relaxed": {"by the learned potential": 32, "by DFT, until clearly higher": 2}, "in_PBE0-D3(BJ)": {"bonds_to_the_centre": [{"ligand": "OiPr", "count": 2, "distances_Å": {"Mg–O": 1.76}, "bond_order": 0.31, "relaxed_force_constant_N_per_m": 341, "ligand's_intrinsic_charge_e": -0.88}], "angles_degrees": {"O–Mg–O": [179]}, "centre's_charge_e": {"intrinsic": 1.75, "Bader": 1.77}, "dipole_moment_D": 0.0, "highest_filled_level_eV": -7.07, "orbital_gap_eV": 6.02, "zero_point_energy_kJ_per_mol": 512.7, "entropy_at_298_K_J_per_mol_K": 476, "strongest_harmonic_infrared_bands_[cm⁻¹,km/mol]": [[143, 134], [1274, 848], [2951, 130], [3114, 149], [3123, 135]], "atoms_Å": "Mg 0.000 0.000 0.000; C -2.841 2.640 -0.262; C -2.645 1.335 -1.018; C -3.796 0.375 -0.763; O -1.439 0.751 -0.680; H -2.009 3.319 -0.456; H -3.768 3.137 -0.556; H -2.881 2.446 0.814; H -2.637 1.571 -2.095; H -4.752 0.806 -1.072; H -3.643 -0.554 -1.315; H -3.855 0.137 0.302; C 3.706 -1.176 0.024; C 2.595 -1.419 1.034; C 2.303 -2.903 1.182; O 1.451 -0.730 0.676; H 3.906 -0.107 -0.070; H 3.409 -1.557 -0.957; H 4.632 -1.675 0.320; H 2.944 -1.047 2.011; H 3.187 -3.454 1.513; H 1.506 -3.062 1.911; H 1.979 -3.318 0.223"}}, {"species": "NH3", "name": "ammonia", "formula": "H3N", "smiles": "N", "spin": "singlet"}, {"species": "Mg(NH2)(OiPr)", "name": "amido(isopropoxo)magnesium", "formula": "C3H9MgNO", "spin": "singlet", "starts_relaxed": {"by the learned potential": 32, "by DFT, until clearly higher": 1}, "in_PBE0-D3(BJ)": {"bonds_to_the_centre": [{"ligand": "NH2", "count": 1, "distances_Å": {"Mg–N": 1.882}, "bond_order": 0.45, "relaxed_force_constant_N_per_m": 281, "ligand's_intrinsic_charge_e": -0.81}, {"ligand": "OiPr", "count": 1, "distances_Å": {"Mg–O": 1.765}, "bond_order": 0.3, "relaxed_force_constant_N_per_m": 337, "ligand's_intrinsic_charge_e": -0.88}], "angles_degrees": {"N–Mg–O": [179]}, "centre's_charge_e": {"intrinsic": 1.69, "Bader": 1.73}, "dipole_moment_D": 0.51, "highest_filled_level_eV": -6.37, "orbital_gap_eV": 5.37, "zero_point_energy_kJ_per_mol": 318.8, "entropy_at_298_K_J_per_mol_K": 401, "strongest_harmonic_infrared_bands_[cm⁻¹,km/mol]": [[260, 93], [529, 77], [766, 82], [1272, 371], [3114, 75]], "atoms_Å": "Mg 0.000 0.000 0.000; N 1.694 -0.577 0.581; H 2.019 -1.530 0.625; H 2.448 0.006 0.910; C -3.120 0.184 -2.329; C -2.778 0.983 -1.081; C -2.684 2.469 -1.391; O -1.603 0.528 -0.516; H -4.072 0.503 -2.760; H -3.190 -0.879 -2.091; H -2.340 0.317 -3.083; H -3.600 0.844 -0.359; H -3.624 2.854 -1.794; H -2.443 3.030 -0.486; H -1.895 2.648 -2.127"}}, {"species": "iPrOH", "name": "isopropanol", "formula": "C3H8O", "smiles": "CC(C)O", "spin": "singlet"}], "run_times": ["search over shapes, conformers and spins, with the learned potential OrbMol-v2, 4 runs (4 to 23 atoms): 11 to 78 s each on 4 vCPUs (AMD EPYC).", "PBE0-D3(BJ) relaxations and vibrations, in the DFT code (23 atoms): 197 s on 8 vCPUs (AMD EPYC).", "single points in four functionals, with PBE0's charges and bond orders, in the DFT code, 2 runs (23 to 27 atoms): 114 to 164 s each on 8 vCPUs (AMD EPYC).", "PBE0-D3(BJ) relaxations and vibrations, in the DFT code, 3 runs (4 to 15 atoms): 7 to 112 s each on 4 vCPUs (AMD EPYC).", "single points in four functionals, with PBE0's charges and bond orders, in the DFT code, 3 runs (4 to 15 atoms): 15 to 107 s each on 4 vCPUs (AMD EPYC, Intel Xeon).", "CCSD(T) in a triple-zeta basis, and MP2 in a quadruple-zeta one, in the DFT code (23 atoms): 570 s on 32 vCPUs (Intel Xeon).", "CCSD(T) in a triple-zeta basis, and MP2 in a quadruple-zeta one, in the DFT code (4 atoms): 3 s on 4 vCPUs (AMD EPYC).", "CCSD(T) in a triple-zeta basis, and MP2 in a quadruple-zeta one, in the DFT code (15 atoms): 66 s on 16 vCPUs (AMD EPYC).", "CCSD(T) in a triple-zeta basis, and MP2 in a quadruple-zeta one, in the DFT code (12 atoms): 17 s on 8 vCPUs (AMD EPYC).", "search for the saddle point, with the learned potential OrbMol-v2 (27 atoms): 769 s on 4 vCPUs (AMD EPYC).", "PBE0-D3(BJ) saddle search and vibrations, in the DFT code (27 atoms): 196 s on 8 vCPUs (AMD EPYC).", "CCSD(T) in a triple-zeta basis, and MP2 in a quadruple-zeta one, in the DFT code (27 atoms): 39 s on one H200."]}